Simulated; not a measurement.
{"formula": "TaNb2Se2S4", "space_group": "P3m1", "property": "magnetic moments under pressure", "method": {"name": "r²SCAN+rVV10, from cells of slightly less and more volume with the shape and atoms relaxed, at 0 K", "program": "dft", "known_error": "In our tests of r²SCAN on three strongly magnetic metals, the net moment's fall with pressure was within 12% of the measured one in two of them, but three times too small in YFe₂, and in 29 crystals whose d ln m/d ln V was 1 or more, another meta-GGA found no magnetic order in half, and typically differed by a factor of two in the rest."}, "notes": ["Its molecules, chains or layers are only weakly bound to one another, so the modulus, and any slope per GPa, is rough.", "The values leave out spin–orbit coupling.", "The remaining notes are on the crystal's structure and ground state.", "r²SCAN+rVV10 can give a metal moments that are too large, or that the real one lacks, and can choose the wrong order."], "caution": "Some of these results are doubtful; see the notes after them.", "values": {"log_moment_slope_with_log_volume": null, "hydrostatic_bulk_modulus_GPa": 34.5}, "structure": {"cell": {"a": 3.38, "c": 19.284}, "sites": [["Ta", "1a", 0, 0, 0], ["Nb", "1a", 0, 0, 0.3542], ["Nb", "1b", "1/3", "2/3", 0.6712], ["Se", "1b", "1/3", "2/3", 0.0876], ["Se", "1b", "1/3", "2/3", 0.9124], ["S", "1a", 0, 0, 0.5911], ["S", "1a", 0, 0, 0.7516], ["S", "1b", "1/3", "2/3", 0.274], ["S", "1b", "1/3", "2/3", 0.4344]], "relaxed_in": "r²SCAN+rVV10", "starting_structure": "a calculated one from the Alexandria database"}, "ground_state": {"method": "r²SCAN+rVV10", "program": "dft", "energy_above_hull_meV_per_atom": 41, "magnetic_order": "ferromagnetic", "kind_of_order_is_decided_in_this_method": false}, "notes_on_the_results": {"notes": ["With 2% less and more volume (steps of 0.02 in ln V), and the shape and atoms relaxed, in the same magnetic order, the pressure changes by +0.79 and −0.59 GPa, which is a bulk modulus of 34.5 GPa. Each 1% of volume changes a by 0.13% and c by 0.74%.", "The integral of the spin density's size, which is 0.28 μB per atom, changes by −1.02% when squeezed and by +2.36% when stretched. Those make no single slope, as where the spin state changes. The squeezed side alone gives a d ln m/d ln V of 0.51 and the stretched side 1.18, and neither counts as a result.", "Its elastic constants didn't settle whether the structure is mechanically stable, and these results are for it with its symmetry kept.", "The remaining notes are on the crystal's structure and ground state.", "The magnetic order is undecided, since the lowest states are too close to rank with confidence."]}, "run_times": {"this_property": ["r²SCAN+rVV10 relaxation in a fixed cell, 7 runs (9 atoms, 450 k-points, spin-polarised): from 20 s (1 step) to 57 s (5 steps) on 16 vCPUs (AMD EPYC), summing to 4.6 min."]}}